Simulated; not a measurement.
{"formula": "Ba3SiN3H", "space_group": "Cmce", "property": "relaxed structure and formation energy", "method": {"name": "r²SCAN", "program": "dft", "known_error": "On compounds other than oxides and halides in our tests, it missed measured formation enthalpies by 0.06 eV per atom and volumes by 1.6% on average. Its competing phases and elements may have used any of our builds. Put on one zero, their energies agreed within 0.13 meV per atom in nine of ten, but about one magnetic run in fifty ended in another state."}, "notes": ["A learned potential took the relaxation's first steps, and DFT finished it. No distortion of lower symmetry was looked for, except any that an order of spins or orbitals brings, so the crystal may be unstable against one.", "The hull is built from a list of measured and predicted phases of these elements, in the same method. Most of those were relaxed by a learned potential and then loosely by DFT, which in a few left the potential's cell as it was.", "A label such as Ba1 counts that element's sites, in the structure's order.", "The formation energy is relative to bcc Ba, diamond Si, N₂ molecules and H₂ molecules.", "Our list of phases has no other structure of this formula, so none was compared.", "The gap in r²SCAN is typically 20 to 30% too narrow, by our tests."], "values": {"formation_energy_eV_per_atom": -1.034, "energy_above_hull_meV_per_atom": 0, "cohesive_energy_eV_per_atom": 4.47, "band_gap_eV": 1.7, "gap_is_direct": false, "least_direct_gap_eV": 1.74, "density_g_per_cm3": 5.33, "volume_Å3_per_atom": 18.8, "magnetic_order": "none", "dimensions_of_bonding": 3, "is_polar": false, "nearest_neighbours_Å": {"Si–N": 1.76, "Ba–N": 2.57, "Ba–H": 2.82}, "neighbours": {"Ba1": "5 N (2 at 2.75, 1 at 2.77 and 2 at 2.88 Å) and 2 H at 3.02 and 3.12 Å", "Ba2": "3 N (1 at 2.57, 1 at 2.68 and 1 at 2.86 Å) and 3 H (1 at 2.82 and 2 at 2.83 Å) [BaN₃H₃ octahedron, uneven bonds, angles 68 to 102°]", "Ba3": "6 N at 2.77 to 3.11 Å, 1 H at 3.04 Å and 1 Si at 3.12 Å", "Si": "4 N (1 at 1.76, 2 at 1.77 and 1 at 1.78 Å) [SiN₄ tetrahedron]", "N1": "2 Si at 1.77 Å (159° apart) and 4 Ba (2 at 2.75 and 2 at 3.11 Å)", "N2 and N3": "1 Si at 1.76 to 1.78 Å and 5 Ba at 2.57 to 2.93 Å", "H": "6 Ba at 2.82 to 3.12 Å"}, "shortest_distances_of_other_pairs_Å": {"Ba–Ba": 3.43, "Si–Si": 3.49}, "lowest_mixture_of_other_formulas": [{"formula": "Ba2NH", "space_group": "P-3m1", "share_of_atoms": 0.5, "formation_energy_eV_per_atom": -0.68, "structure_is_from": "OQMD"}, {"formula": "BaSiN2", "space_group": "Cmce", "share_of_atoms": 0.5, "formation_energy_eV_per_atom": -1.372, "structure_is_from": "the Materials Project"}], "energy_above_that_mixture_meV_per_atom": -8}, "structure": {"cell": {"a": 5.649, "b": 11.815, "c": 18.027}, "sites": [["Ba", "8f", 0, 0.0621, 0.136], ["Ba", "8f", 0, 0.14, 0.5247], ["Ba", "8f", 0, 0.2466, 0.8179], ["Si", "8f", 0, 0.0629, 0.6932], ["N", "8e", 0.25, 0.4639, 0.25], ["N", "8f", 0, 0.0272, 0.3844], ["N", "8f", 0, 0.2082, 0.6663], ["H", "8f", 0, 0.1361, 0.9701]], "relaxed_in": "r²SCAN", "before_relaxation": {"source": "a guess, made by putting other elements into another crystal's structure, and relaxing or resizing it with learned potentials", "space_group": "Cmce", "cell": {"a": 5.642, "b": 11.806, "c": 18.059}, "sites": [["Ba", "8f", 0, 0.0661, 0.1355], ["Ba", "8f", 0, 0.1387, 0.5275], ["Ba", "8f", 0, 0.2454, 0.8176], ["Si", "8f", 0, 0.0571, 0.6938], ["N", "8e", 0.25, 0.4731, 0.25], ["N", "8f", 0, 0.0311, 0.3849], ["N", "8f", 0, 0.2033, 0.6682], ["H", "8f", 0, 0.1386, 0.9677]]}}, "notes_on_the_results": {"notes": ["Through its 5 N and 2 H, Ba1 shares a face with 1 Ba, edges with 8 Ba and 3 Si, and corners with 9 Ba and 1 Si. Through its 3 N and 3 H, Ba2 shares edges with 11 Ba and 1 Si, and corners with 5 Ba (Ba–N/H–Ba 161 to 176°) and 1 Si. Through its 6 N and 1 H, Ba3 shares faces with 3 Ba and 1 Si, edges with 5 Ba and 2 Si, and corners with 8 Ba and 1 Si. Through its 4 N, Si shares a face with 1 Ba, edges with 6 Ba, and corners with 3 Ba and 2 Si (Si–N–Si 159°).", "The Ba₂NH in the mixture lies 13 meV per atom below a measured form, which is in space group R-3m (COD 4030485).", "The relaxed crystal is itself among the listed phases, one built by analogy with a form of Ca₃SiN₃H.", "No moments survive from a start with parallel spins.", "The band gap is indirect, from a point near k = (0, 0.5, 0) to a point near k = (0.26, 1, 0). The least direct gap lies at the zone-boundary point k = (0, 1, 0). Here k is in the reciprocal axes of the conventional cell."]}, "run_times": {"relaxation_and_ground_state": ["The learned potential PET-MAD, first guess at the structure, which DFT may not use (32 atoms): 19 s on 4 vCPUs (Intel Xeon).", "r²SCAN single point (32 atoms, 16 k-points, spin-polarised): 48 s on 4 vCPUs (Intel Xeon).", "r²SCAN single point (32 atoms, 80 k-points): 9 s on 16 vCPUs (AMD EPYC).", "r²SCAN relaxation (32 atoms, 16 k-points, 7 steps): 27 s on 16 vCPUs (Intel Xeon).", "r²SCAN single point with band energies, 3 runs (32 atoms, 16 k-points): from 6 s (bands at 10 k-points) to 8 s (bands at 22 k-points) on 16 vCPUs (AMD EPYC), summing to 22 s.", "Together these used 20 vCPU-minutes."]}}